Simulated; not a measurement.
{"material": "amorphous Sn₀.₆La₀.₄O₁.₈ on 4H-SiC", "family": "amorphous insulators on GaN and silicon carbide", "design": {"channel": "4H-SiC", "host": "Sn", "guest": "La", "share": 0.4, "nitrogen": 0}, "what": "one periodic stack of amorphous Sn₀.₆La₀.₄O₁.₈ and 4H-SiC(0001), with two interfaces", "formula": "La14Sn21C120H24O75Si120", "method": "Quenched from the melt with the learned potential PET-MAD, and partly relaxed in r²SCAN with the channel's inner planes held. The barriers use this stack's line-up, HSE06 edges for the channel, and dielectric-dependent PBE0 edges for the vibrating glass. The channel is two mirrored halves, whose backs are capped with hydrogen and face each other across a gap.", "check_against_measurements": {"summary": "Barriers for holes were compared with 18 photoemission values from three groups, mostly of simple oxides on GaN. A change of insulator within one group's values was 0.63 eV off, against 1.03 eV for predicting no change, but among the metal oxides alone it was hardly better than predicting no change. Barriers for electrons failed the same check (1.6 eV off, no better than no change), and oxynitrides, the interface's own dipole and the other properties are unchecked.", "properties": {"barrier for holes": {"bar": "missed, with an error in a change of 0.63 eV, where 0.5 was allowed and predicting no change gives 1.03", "least_change_taken_as_resolved": "0.65 eV"}}, "failed": {"barrier for electrons": "an error in a change of 1.63 eV, against a bar of 0.50 and 1.60 for predicting no change"}}, "known_limit": "Against 12 measured cases on GaN and SiC, ten of this method's conduction edges were within about 0.8 eV, as often high as low. MgO's was about 3 eV too low, and that of an oxide of Al and Ti 1.5 eV too high. So a change in the barrier for electrons between insulators was no better than predicting none.", "caveats": ["By our own rule, a cell is partly crystallised if its cations' strongest Bragg peak is over half a perfect crystal's. Glassy ones have 0.15 to 0.4 of it, and some lie between.", "The hybrid's gaps of these glasses can miss those of real films by about 2 eV either way. Silica's is 9.9 eV against a measured 8.9 (Afanas'ev and Stesmans, 2000), and MgO's barriers on GaN are 2.3 eV for holes and 0.1 for electrons, against a measured 1.2 and 2.8 (Supardan and colleagues, 2019)."], "quench_ps": 13.8, "partly_crystallised": false, "strongest_bragg_peak_of_the_cations": 0.17, "barriers_ev": {"electrons": -1.384, "holes": 2.273}, "r2scan_gap_at_one_k_point_ev": 0.969, "largest_force_left_ev_angstrom": 0.125, "structure_from_learned_potential": {"lattice_angstrom": [[9.228, 5.328, 0.0], [-9.228, 5.328, 0.0], [0.0, 0.0, 46.039]], "sites_fractional": [["Si", 0.0055, 0.5019, 0.5967], ["Si", 0.166, 0.8325, 0.5947], ["Si", 0.0014, 0.9995, 0.5943], ["Si", 0.1678, 0.3344, 0.5944], ["Si", 0.3363, 0.6661, 0.5951], ["Si", 0.3366, 0.1703, 0.5944], ["Si", 0.5024, 0.503, 0.5956], ["Si", 0.6671, 0.8352, 0.5959], ["Si", 0.4964, 0.9955, 0.5973], ["Si", 0.6675, 0.3335, 0.5967], ["Si", 0.8328, 0.6674, 0.5958], ["Si", 0.8364, 0.1697, 0.5962], ["C", 0.1687, 0.6672, 0.5815], ["C", 0.3333, 0.0013, 0.5821], ["C", 0.1678, 0.1673, 0.5814], ["C", 0.335, 0.4983, 0.5814], ["C", 0.5015, 0.8341, 0.5815], ["C", 0.5032, 0.3364, 0.5818], ["C", 0.6672, 0.6681, 0.5819], ["C", 0.8349, 0.0019, 0.5822], ["C", 0.6662, 0.1657, 0.5831], ["C", 0.8358, 0.5006, 0.5832], ["C", 0.9989, 0.8323, 0.5812], ["C", 0.0018, 0.3349, 0.5816], ["Si", 0.1669, 0.6666, 0.5408], ["Si", 0.3338, 0.0003, 0.5409], ["Si", 0.1666, 0.1666, 0.5403], ["Si", 0.3336, 0.4996, 0.5406], ["Si", 0.5003, 0.8338, 0.5409], ["Si", 0.5008, 0.3341, 0.5407], ["Si", 0.6665, 0.6669, 0.5408], ["Si", 0.8331, 0.0003, 0.5409], ["Si", 0.6664, 0.1662, 0.5415], ["Si", 0.8339, 0.5, 0.5414], ["Si", 0.9995, 0.8327, 0.5405], ["Si", 0.0001, 0.3339, 0.5407], ["C", 0.1667, 0.5, 0.527], ["C", 0.3333, 0.8333, 0.527], ["C", 0.1667, 1.0, 0.527], ["C", 0.3333, 0.3333, 0.527], ["C", 0.5, 0.6667, 0.527], ["C", 0.5, 0.1667, 0.527], ["C", 0.6667, 0.5, 0.527], ["C", 0.8333, 0.8333, 0.527], ["C", 0.6667, 1.0, 0.527], ["C", 0.8333, 0.3333, 0.527], ["C", 0.0, 0.6667, 0.527], ["C", 0.0, 0.1667, 0.527], ["Si", 0.1667, 0.5, 0.4859], ["Si", 0.3333, 0.8333, 0.4859], ["Si", 0.1667, 1.0, 0.4859], ["Si", 0.3333, 0.3333, 0.4859], ["Si", 0.5, 0.6667, 0.4859], ["Si", 0.5, 0.1667, 0.4859], ["Si", 0.6667, 0.5, 0.4859], ["Si", 0.8333, 0.8333, 0.4859], ["Si", 0.6667, 1.0, 0.4859], ["Si", 0.8333, 0.3333, 0.4859], ["Si", 0.0, 0.6667, 0.4859], ["Si", 0.0, 0.1667, 0.4859], ["C", 0.1667, 0.6667, 0.4722], ["C", 0.3333, 0.0, 0.4722], ["C", 0.1667, 0.1667, 0.4722], ["C", 0.3333, 0.5, 0.4722], ["C", 0.5, 0.8333, 0.4722], ["C", 0.5, 0.3333, 0.4722], ["C", 0.6667, 0.6667, 0.4722], ["C", 0.8333, 0.0, 0.4722], ["C", 0.6667, 0.1667, 0.4722], ["C", 0.8333, 0.5, 0.4722], ["C", 0.0, 0.8333, 0.4722], ["C", 0.0, 0.3333, 0.4722], ["Si", 0.1667, 0.6667, 0.4312], ["Si", 0.3333, 0.0, 0.4312], ["Si", 0.1667, 0.1667, 0.4312], ["Si", 0.3333, 0.5, 0.4312], ["Si", 0.5, 0.8333, 0.4312], ["Si", 0.5, 0.3333, 0.4312], ["Si", 0.6667, 0.6667, 0.4312], ["Si", 0.8333, 0.0, 0.4312], ["Si", 0.6667, 0.1667, 0.4312], ["Si", 0.8333, 0.5, 0.4312], ["Si", 0.0, 0.8333, 0.4312], ["Si", 0.0, 0.3333, 0.4312], ["C", 1.0, 0.5, 0.4176], ["C", 0.1667, 0.8333, 0.4176], ["C", 0.0, 0.0, 0.4176], ["C", 0.1667, 0.3333, 0.4176], ["C", 0.3333, 0.6667, 0.4176], ["C", 0.3333, 0.1667, 0.4176], ["C", 0.5, 0.5, 0.4176], ["C", 0.6667, 0.8333, 0.4176], ["C", 0.5, 1.0, 0.4176], ["C", 0.6667, 0.3333, 0.4176], ["C", 0.8333, 0.6667, 0.4176], ["C", 0.8333, 0.1667, 0.4176], ["Si", 1.0, 0.5, 0.3765], ["Si", 0.1667, 0.8333, 0.3765], ["Si", 0.0, 0.0, 0.3765], ["Si", 0.1667, 0.3333, 0.3765], ["Si", 0.3333, 0.6667, 0.3765], ["Si", 0.3333, 0.1667, 0.3765], ["Si", 0.5, 0.5, 0.3765], ["Si", 0.6667, 0.8333, 0.3765], ["Si", 0.5, 1.0, 0.3765], ["Si", 0.6667, 0.3333, 0.3765], ["Si", 0.8333, 0.6667, 0.3765], ["Si", 0.8333, 0.1667, 0.3765], ["C", 0.1667, 0.6667, 0.3628], ["C", 0.3333, 0.0, 0.3628], ["C", 0.1667, 0.1667, 0.3628], ["C", 0.3333, 0.5, 0.3628], ["C", 0.5, 0.8333, 0.3628], ["C", 0.5, 0.3333, 0.3628], ["C", 0.6667, 0.6667, 0.3628], ["C", 0.8333, 0.0, 0.3628], ["C", 0.6667, 0.1667, 0.3628], ["C", 0.8333, 0.5, 0.3628], ["C", 0.0, 0.8333, 0.3628], ["C", 0.0, 0.3333, 0.3628], ["H", 0.1667, 0.6667, 0.3395], ["H", 0.3333, 0.0, 0.3395], ["H", 0.1667, 0.1667, 0.3395], ["H", 0.3333, 0.5, 0.3395], ["H", 0.5, 0.8333, 0.3395], ["H", 0.5, 0.3333, 0.3395], ["H", 0.6667, 0.6667, 0.3395], ["H", 0.8333, 0.0, 0.3395], ["H", 0.6667, 0.1667, 0.3395], ["H", 0.8333, 0.5, 0.3395], ["H", 0.0, 0.8333, 0.3395], ["H", 0.0, 0.3333, 0.3395], ["Si", 0.9958, 0.4982, 0.9999], ["Si", 0.164, 0.8322, 0.9994], ["Si", 0.9951, 0.9996, 0.0005], ["Si", 0.1655, 0.3333, 0.9998], ["Si", 0.3286, 0.6655, 0.9994], ["Si", 0.33, 0.1661, 0.9999], ["Si", 0.4971, 0.5015, 0.9989], ["Si", 0.665, 0.8329, 0.9996], ["Si", 0.4975, 0.004, 0.9987], ["Si", 0.6652, 0.3346, 0.0011], ["Si", 0.8324, 0.6681, 0.0004], ["Si", 0.8297, 0.1645, 0.9997], ["C", 0.1636, 0.6656, 0.0135], ["C", 0.3305, 0.0004, 0.0133], ["C", 0.1643, 0.1665, 0.0133], ["C", 0.331, 0.5005, 0.0131], ["C", 0.4964, 0.834, 0.012], ["C", 0.4963, 0.3341, 0.0132], ["C", 0.663, 0.6659, 0.0135], ["C", 0.8297, 0.999, 0.014], ["C", 0.6647, 0.1667, 0.0138], ["C", 0.832, 0.5004, 0.0141], ["C", 0.9996, 0.8354, 0.0137], ["C", 0.9982, 0.3321, 0.013], ["Si", 0.1662, 0.6665, 0.0545], ["Si", 0.333, 0.0002, 0.0543], ["Si", 0.1664, 0.1666, 0.0546], ["Si", 0.333, 0.5002, 0.0544], ["Si", 0.4993, 0.8336, 0.0539], ["Si", 0.4993, 0.3337, 0.0545], ["Si", 0.6657, 0.6663, 0.0544], ["Si", 0.8324, 0.9996, 0.0547], ["Si", 0.6663, 0.1664, 0.0546], ["Si", 0.8333, 0.5001, 0.0548], ["Si", 0.0001, 0.8339, 0.0545], ["Si", 0.9996, 0.333, 0.0544], ["C", 0.1667, 0.5, 0.0682], ["C", 0.3333, 0.8333, 0.0682], ["C", 0.1667, 1.0, 0.0682], ["C", 0.3333, 0.3333, 0.0682], ["C", 0.5, 0.6667, 0.0682], ["C", 0.5, 0.1667, 0.0682], ["C", 0.6667, 0.5, 0.0682], ["C", 0.8333, 0.8333, 0.0682], ["C", 0.6667, 1.0, 0.0682], ["C", 0.8333, 0.3333, 0.0682], ["C", 0.0, 0.6667, 0.0682], ["C", 0.0, 0.1667, 0.0682], ["Si", 0.1667, 0.5, 0.1094], ["Si", 0.3333, 0.8333, 0.1094], ["Si", 0.1667, 1.0, 0.1094], ["Si", 0.3333, 0.3333, 0.1094], ["Si", 0.5, 0.6667, 0.1094], ["Si", 0.5, 0.1667, 0.1094], ["Si", 0.6667, 0.5, 0.1094], ["Si", 0.8333, 0.8333, 0.1094], ["Si", 0.6667, 1.0, 0.1094], ["Si", 0.8333, 0.3333, 0.1094], ["Si", 0.0, 0.6667, 0.1094], ["Si", 0.0, 0.1667, 0.1094], ["C", 0.1667, 0.6667, 0.1231], ["C", 0.3333, 0.0, 0.1231], ["C", 0.1667, 0.1667, 0.1231], ["C", 0.3333, 0.5, 0.1231], ["C", 0.5, 0.8333, 0.1231], ["C", 0.5, 0.3333, 0.1231], ["C", 0.6667, 0.6667, 0.1231], ["C", 0.8333, 0.0, 0.1231], ["C", 0.6667, 0.1667, 0.1231], ["C", 0.8333, 0.5, 0.1231], ["C", 0.0, 0.8333, 0.1231], ["C", 0.0, 0.3333, 0.1231], ["Si", 0.1667, 0.6667, 0.1641], ["Si", 0.3333, 0.0, 0.1641], ["Si", 0.1667, 0.1667, 0.1641], ["Si", 0.3333, 0.5, 0.1641], ["Si", 0.5, 0.8333, 0.1641], ["Si", 0.5, 0.3333, 0.1641], ["Si", 0.6667, 0.6667, 0.1641], ["Si", 0.8333, 0.0, 0.1641], ["Si", 0.6667, 0.1667, 0.1641], ["Si", 0.8333, 0.5, 0.1641], ["Si", 0.0, 0.8333, 0.1641], ["Si", 0.0, 0.3333, 0.1641], ["C", 1.0, 0.5, 0.1776], ["C", 0.1667, 0.8333, 0.1776], ["C", 0.0, 0.0, 0.1776], ["C", 0.1667, 0.3333, 0.1776], ["C", 0.3333, 0.6667, 0.1776], ["C", 0.3333, 0.1667, 0.1776], ["C", 0.5, 0.5, 0.1776], ["C", 0.6667, 0.8333, 0.1776], ["C", 0.5, 1.0, 0.1776], ["C", 0.6667, 0.3333, 0.1776], ["C", 0.8333, 0.6667, 0.1776], ["C", 0.8333, 0.1667, 0.1776], ["Si", 1.0, 0.5, 0.2188], ["Si", 0.1667, 0.8333, 0.2188], ["Si", 0.0, 0.0, 0.2188], ["Si", 0.1667, 0.3333, 0.2188], ["Si", 0.3333, 0.6667, 0.2188], ["Si", 0.3333, 0.1667, 0.2188], ["Si", 0.5, 0.5, 0.2188], ["Si", 0.6667, 0.8333, 0.2188], ["Si", 0.5, 1.0, 0.2188], ["Si", 0.6667, 0.3333, 0.2188], ["Si", 0.8333, 0.6667, 0.2188], ["Si", 0.8333, 0.1667, 0.2188], ["C", 0.1667, 0.6667, 0.2325], ["C", 0.3333, 0.0, 0.2325], ["C", 0.1667, 0.1667, 0.2325], ["C", 0.3333, 0.5, 0.2325], ["C", 0.5, 0.8333, 0.2325], ["C", 0.5, 0.3333, 0.2325], ["C", 0.6667, 0.6667, 0.2325], ["C", 0.8333, 0.0, 0.2325], ["C", 0.6667, 0.1667, 0.2325], ["C", 0.8333, 0.5, 0.2325], ["C", 0.0, 0.8333, 0.2325], ["C", 0.0, 0.3333, 0.2325], ["H", 0.1667, 0.6667, 0.2557], ["H", 0.3333, 0.0, 0.2557], ["H", 0.1667, 0.1667, 0.2557], ["H", 0.3333, 0.5, 0.2557], ["H", 0.5, 0.8333, 0.2557], ["H", 0.5, 0.3333, 0.2557], ["H", 0.6667, 0.6667, 0.2557], ["H", 0.8333, 0.0, 0.2557], ["H", 0.6667, 0.1667, 0.2557], ["H", 0.8333, 0.5, 0.2557], ["H", 0.0, 0.8333, 0.2557], ["H", 0.0, 0.3333, 0.2557], ["O", 0.4149, 0.6037, 0.849], ["O", 0.0791, 0.9845, 0.9102], ["La", 0.7539, 0.8824, 0.7993], ["Sn", 0.1681, 0.1677, 0.6563], ["O", 0.422, 0.214, 0.7452], ["La", 0.7721, 0.5677, 0.8354], ["O", 0.1788, 0.3319, 0.9636], ["Sn", 0.3322, 0.503, 0.9344], ["O", 0.1789, 0.4717, 0.809], ["O", 0.6546, 0.0644, 0.7994], ["O", 0.0735, 0.2581, 0.7554], ["Sn", 0.7757, 0.2161, 0.8309], ["O", 0.7177, 0.0239, 0.7134], ["O", 0.6585, 0.3326, 0.6323], ["O", 0.7336, 0.8362, 0.752], ["O", 0.8274, 0.1591, 0.9643], ["O", 0.016, 0.999, 0.6302], ["O", 0.6295, 0.527, 0.6845], ["O", 0.8432, 0.4079, 0.8089], ["Sn", 0.1645, 0.437, 0.7313], ["O", 0.0505, 0.5353, 0.7418], ["O", 0.8345, 0.6713, 0.966], ["O", 0.302, 0.3192, 0.9129], ["O", 0.3684, 0.5544, 0.7441], ["O", 0.389, 0.0988, 0.9032], ["La", 0.2759, 0.7411, 0.6665], ["O", 0.5912, 0.1816, 0.8503], ["La", 0.3955, 0.2644, 0.8686], ["La", 0.9198, 0.0063, 0.7217], ["Sn", 0.1426, 0.6611, 0.9391], ["O", 0.9896, 0.0124, 0.9649], ["O", 0.5471, 0.2277, 0.6876], ["O", 0.0191, 0.5005, 0.6323], ["La", 0.5162, 0.8378, 0.7332], ["O", 0.1413, 0.9699, 0.8587], ["O", 0.1836, 0.2533, 0.8467], ["O", 0.4825, 0.6547, 0.9088], ["Sn", 0.6401, 0.7011, 0.663], ["Sn", 0.1402, 0.8533, 0.8253], ["O", 0.6143, 0.5295, 0.8732], ["O", 0.9915, 0.7218, 0.7961], ["O", 0.1659, 0.9991, 0.6759], ["Sn", 0.6129, 0.7232, 0.872], ["O", 0.841, 0.8239, 0.6821], ["La", 0.7004, 0.5787, 0.9276], ["La", 0.8655, 0.3221, 0.9193], ["O", 0.0897, 0.0454, 0.7918], ["O", 0.7745, 0.8391, 0.9042], ["Sn", 0.3425, 0.094, 0.7053], ["O", 0.4802, 0.9804, 0.632], ["La", 0.4881, 0.9633, 0.8815], ["Sn", 0.1474, 0.1524, 0.9373], ["Sn", 0.9369, 0.536, 0.7747], ["O", 0.8476, 0.3158, 0.6842], ["Sn", 0.128, 0.2524, 0.8019], ["Sn", 0.5143, 0.3494, 0.6582], ["La", 0.6513, 0.0812, 0.6704], ["O", 0.3047, 0.8097, 0.835], ["Sn", 0.4441, 0.9327, 0.8028], ["O", 0.5134, 0.5101, 0.6321], ["La", 0.8393, 0.5045, 0.7002], ["O", 0.311, 0.6494, 0.963], ["O", 0.4945, 0.0173, 0.9633], ["O", 0.9713, 0.1531, 0.9162], ["O", 0.3475, 0.3595, 0.7919], ["O", 0.1532, 0.4995, 0.9148], ["O", 0.0263, 0.6826, 0.8553], ["O", 0.6111, 0.5964, 0.8], ["O", 0.6485, 0.9145, 0.8548], ["O", 0.995, 0.494, 0.9642], ["O", 0.0345, 0.6934, 0.6825], ["La", 0.5325, 0.465, 0.7516], ["O", 0.6618, 0.3367, 0.9657], ["O", 0.9163, 0.319, 0.8653], ["O", 0.6781, 0.0701, 0.9141], ["O", 0.9623, 0.6364, 0.9147], ["O", 0.8483, 0.1819, 0.6316], ["O", 0.9168, 0.1443, 0.8183], ["O", 0.167, 0.8248, 0.9641], ["O", 0.0209, 0.1821, 0.6807], ["O", 0.3474, 0.9152, 0.7648], ["O", 0.2494, 0.7868, 0.9029], ["O", 0.1591, 0.0018, 0.7317], ["O", 0.1586, 0.4859, 0.6896], ["Sn", 0.5082, 0.1811, 0.939], ["Sn", 0.0079, 0.3433, 0.6588], ["O", 0.1606, 0.3246, 0.6309], ["O", 0.6738, 0.8423, 0.6313], ["O", 0.6493, 0.3394, 0.9117], ["O", 0.5108, 0.7476, 0.6856], ["O", 0.3262, 0.1663, 0.9631], ["Sn", 0.998, 0.8215, 0.6568], ["La", 0.16, 0.5327, 0.8596], ["La", 0.9618, 0.0556, 0.8676], ["O", 0.3337, 0.2802, 0.6849], ["O", 0.3993, 0.9409, 0.7004], ["O", 0.4891, 0.5045, 0.9628], ["O", 0.8144, 0.7965, 0.8447], ["O", 0.8289, 0.6768, 0.6316], ["Sn", 0.4042, 0.5651, 0.8059], ["O", 0.7719, 0.5089, 0.751], ["O", 0.6687, 0.8314, 0.9642], ["O", 0.3404, 0.6547, 0.6294], ["Sn", 0.0859, 0.8212, 0.8918], ["Sn", 0.7867, 0.9853, 0.9359], ["Sn", 0.2629, 0.0554, 0.7692], ["O", 0.3267, 0.0434, 0.8111], ["O", 0.3412, 0.1935, 0.6304], ["O", 0.4853, 0.7707, 0.7913], ["O", 0.1541, 0.8238, 0.63]]}, "structure_after_r2scan": {"lattice_angstrom": [[9.228, 5.328, 0.0], [-9.228, 5.328, 0.0], [0.0, 0.0, 46.039]], "sites_fractional": [["Si", 0.0058, 0.5019, 0.5965], ["Si", 0.1664, 0.8323, 0.5945], ["Si", 0.0016, 0.9994, 0.5942], ["Si", 0.1677, 0.3341, 0.5942], ["Si", 0.3368, 0.6659, 0.5947], ["Si", 0.3368, 0.1702, 0.5943], ["Si", 0.5025, 0.5029, 0.5954], ["Si", 0.6674, 0.8353, 0.5957], ["Si", 0.4967, 0.9953, 0.5969], ["Si", 0.6675, 0.3331, 0.5965], ["Si", 0.8326, 0.6674, 0.5956], ["Si", 0.8365, 0.1695, 0.596], ["C", 0.169, 0.6673, 0.5815], ["C", 0.3335, 0.0013, 0.5821], ["C", 0.168, 0.1673, 0.5815], ["C", 0.335, 0.4981, 0.5814], ["C", 0.5018, 0.834, 0.5814], ["C", 0.5033, 0.3362, 0.5818], ["C", 0.6673, 0.6681, 0.5818], ["C", 0.8354, 0.0019, 0.5822], ["C", 0.6664, 0.1655, 0.5831], ["C", 0.8358, 0.5006, 0.5833], ["C", 0.9992, 0.8323, 0.5813], ["C", 0.002, 0.3349, 0.5816], ["Si", 0.1669, 0.6665, 0.5407], ["Si", 0.3336, 0.0001, 0.5408], ["Si", 0.1668, 0.1667, 0.5403], ["Si", 0.3337, 0.4995, 0.5405], ["Si", 0.5004, 0.8337, 0.5408], ["Si", 0.5008, 0.334, 0.5407], ["Si", 0.6665, 0.6668, 0.5407], ["Si", 0.8333, 0.0003, 0.5409], ["Si", 0.6664, 0.1661, 0.5414], ["Si", 0.8339, 0.5, 0.5413], ["Si", 0.9995, 0.8327, 0.5404], ["Si", 0.0002, 0.3338, 0.5407], ["C", 0.1667, 0.5, 0.527], ["C", 0.3333, 0.8333, 0.527], ["C", 0.1667, 1.0, 0.527], ["C", 0.3333, 0.3333, 0.527], ["C", 0.5, 0.6667, 0.527], ["C", 0.5, 0.1667, 0.527], ["C", 0.6667, 0.5, 0.527], ["C", 0.8333, 0.8333, 0.527], ["C", 0.6667, 1.0, 0.527], ["C", 0.8333, 0.3333, 0.527], ["C", 0.0, 0.6667, 0.527], ["C", 0.0, 0.1667, 0.527], ["Si", 0.1667, 0.5, 0.4859], ["Si", 0.3333, 0.8333, 0.4859], ["Si", 0.1667, 1.0, 0.4859], ["Si", 0.3333, 0.3333, 0.4859], ["Si", 0.5, 0.6667, 0.4859], ["Si", 0.5, 0.1667, 0.4859], ["Si", 0.6667, 0.5, 0.4859], ["Si", 0.8333, 0.8333, 0.4859], ["Si", 0.6667, 1.0, 0.4859], ["Si", 0.8333, 0.3333, 0.4859], ["Si", 0.0, 0.6667, 0.4859], ["Si", 0.0, 0.1667, 0.4859], ["C", 0.1667, 0.6667, 0.4722], ["C", 0.3333, 0.0, 0.4722], ["C", 0.1667, 0.1667, 0.4722], ["C", 0.3333, 0.5, 0.4722], ["C", 0.5, 0.8333, 0.4722], ["C", 0.5, 0.3333, 0.4722], ["C", 0.6667, 0.6667, 0.4722], ["C", 0.8333, 0.0, 0.4722], ["C", 0.6667, 0.1667, 0.4722], ["C", 0.8333, 0.5, 0.4722], ["C", 0.0, 0.8333, 0.4722], ["C", 0.0, 0.3333, 0.4722], ["Si", 0.1667, 0.6667, 0.4312], ["Si", 0.3333, 0.0, 0.4312], ["Si", 0.1667, 0.1667, 0.4312], ["Si", 0.3333, 0.5, 0.4312], ["Si", 0.5, 0.8333, 0.4312], ["Si", 0.5, 0.3333, 0.4312], ["Si", 0.6667, 0.6667, 0.4312], ["Si", 0.8333, 0.0, 0.4312], ["Si", 0.6667, 0.1667, 0.4312], ["Si", 0.8333, 0.5, 0.4312], ["Si", 0.0, 0.8333, 0.4312], ["Si", 0.0, 0.3333, 0.4312], ["C", 1.0, 0.5, 0.4176], ["C", 0.1667, 0.8333, 0.4176], ["C", 0.0, 0.0, 0.4176], ["C", 0.1667, 0.3333, 0.4176], ["C", 0.3333, 0.6667, 0.4176], ["C", 0.3333, 0.1667, 0.4176], ["C", 0.5, 0.5, 0.4176], ["C", 0.6667, 0.8333, 0.4176], ["C", 0.5, 1.0, 0.4176], ["C", 0.6667, 0.3333, 0.4176], ["C", 0.8333, 0.6667, 0.4176], ["C", 0.8333, 0.1667, 0.4176], ["Si", 1.0, 0.5, 0.3765], ["Si", 0.1667, 0.8333, 0.3765], ["Si", 0.0, 0.0, 0.3765], ["Si", 0.1667, 0.3333, 0.3765], ["Si", 0.3333, 0.6667, 0.3765], ["Si", 0.3333, 0.1667, 0.3765], ["Si", 0.5, 0.5, 0.3765], ["Si", 0.6667, 0.8333, 0.3765], ["Si", 0.5, 1.0, 0.3765], ["Si", 0.6667, 0.3333, 0.3765], ["Si", 0.8333, 0.6667, 0.3765], ["Si", 0.8333, 0.1667, 0.3765], ["C", 0.1667, 0.6667, 0.3628], ["C", 0.3333, 0.0, 0.3628], ["C", 0.1667, 0.1667, 0.3628], ["C", 0.3333, 0.5, 0.3628], ["C", 0.5, 0.8333, 0.3628], ["C", 0.5, 0.3333, 0.3628], ["C", 0.6667, 0.6667, 0.3628], ["C", 0.8333, 0.0, 0.3628], ["C", 0.6667, 0.1667, 0.3628], ["C", 0.8333, 0.5, 0.3628], ["C", 0.0, 0.8333, 0.3628], ["C", 0.0, 0.3333, 0.3628], ["H", 0.1667, 0.6667, 0.3395], ["H", 0.3333, 0.0, 0.3395], ["H", 0.1667, 0.1667, 0.3395], ["H", 0.3333, 0.5, 0.3395], ["H", 0.5, 0.8333, 0.3395], ["H", 0.5, 0.3333, 0.3395], ["H", 0.6667, 0.6667, 0.3395], ["H", 0.8333, 0.0, 0.3395], ["H", 0.6667, 0.1667, 0.3395], ["H", 0.8333, 0.5, 0.3395], ["H", 0.0, 0.8333, 0.3395], ["H", 0.0, 0.3333, 0.3395], ["Si", 0.9964, 0.4971, 0.0001], ["Si", 0.1646, 0.8313, 0.9994], ["Si", 0.995, 0.9981, 0.0005], ["Si", 0.1658, 0.3322, 0.9999], ["Si", 0.3295, 0.6646, 0.9996], ["Si", 0.3303, 0.1647, 0.0002], ["Si", 0.4978, 0.5001, 0.9993], ["Si", 0.6653, 0.8318, 0.9995], ["Si", 0.4982, 0.0027, 0.9988], ["Si", 0.666, 0.3338, 0.0011], ["Si", 0.8332, 0.6671, 0.0006], ["Si", 0.8304, 0.164, 0.9998], ["C", 0.1642, 0.6647, 0.0134], ["C", 0.331, 0.9992, 0.0132], ["C", 0.1644, 0.1654, 0.0132], ["C", 0.3316, 0.4996, 0.0131], ["C", 0.4972, 0.8332, 0.0119], ["C", 0.4969, 0.3327, 0.0132], ["C", 0.6638, 0.6651, 0.0135], ["C", 0.8299, 0.9981, 0.0139], ["C", 0.6654, 0.1661, 0.0137], ["C", 0.8325, 0.4994, 0.0141], ["C", 0.0002, 0.8346, 0.0136], ["C", 0.9987, 0.3312, 0.013], ["Si", 0.1662, 0.6663, 0.0545], ["Si", 0.3329, 0.9998, 0.0544], ["Si", 0.1663, 0.1662, 0.0546], ["Si", 0.3331, 0.5001, 0.0545], ["Si", 0.4994, 0.8335, 0.054], ["Si", 0.4993, 0.3333, 0.0545], ["Si", 0.6659, 0.6662, 0.0545], ["Si", 0.8324, 0.9993, 0.0547], ["Si", 0.6664, 0.1662, 0.0546], ["Si", 0.8333, 0.4998, 0.0548], ["Si", 0.0002, 0.8337, 0.0546], ["Si", 0.9997, 0.3329, 0.0544], ["C", 0.1667, 0.5, 0.0682], ["C", 0.3333, 0.8333, 0.0682], ["C", 0.1667, 1.0, 0.0682], ["C", 0.3333, 0.3333, 0.0682], ["C", 0.5, 0.6667, 0.0682], ["C", 0.5, 0.1667, 0.0682], ["C", 0.6667, 0.5, 0.0682], ["C", 0.8333, 0.8333, 0.0682], ["C", 0.6667, 1.0, 0.0682], ["C", 0.8333, 0.3333, 0.0682], ["C", 0.0, 0.6667, 0.0682], ["C", 0.0, 0.1667, 0.0682], ["Si", 0.1667, 0.5, 0.1094], ["Si", 0.3333, 0.8333, 0.1094], ["Si", 0.1667, 1.0, 0.1094], ["Si", 0.3333, 0.3333, 0.1094], ["Si", 0.5, 0.6667, 0.1094], ["Si", 0.5, 0.1667, 0.1094], ["Si", 0.6667, 0.5, 0.1094], ["Si", 0.8333, 0.8333, 0.1094], ["Si", 0.6667, 1.0, 0.1094], ["Si", 0.8333, 0.3333, 0.1094], ["Si", 0.0, 0.6667, 0.1094], ["Si", 0.0, 0.1667, 0.1094], ["C", 0.1667, 0.6667, 0.1231], ["C", 0.3333, 0.0, 0.1231], ["C", 0.1667, 0.1667, 0.1231], ["C", 0.3333, 0.5, 0.1231], ["C", 0.5, 0.8333, 0.1231], ["C", 0.5, 0.3333, 0.1231], ["C", 0.6667, 0.6667, 0.1231], ["C", 0.8333, 0.0, 0.1231], ["C", 0.6667, 0.1667, 0.1231], ["C", 0.8333, 0.5, 0.1231], ["C", 0.0, 0.8333, 0.1231], ["C", 0.0, 0.3333, 0.1231], ["Si", 0.1667, 0.6667, 0.1641], ["Si", 0.3333, 0.0, 0.1641], ["Si", 0.1667, 0.1667, 0.1641], ["Si", 0.3333, 0.5, 0.1641], ["Si", 0.5, 0.8333, 0.1641], ["Si", 0.5, 0.3333, 0.1641], ["Si", 0.6667, 0.6667, 0.1641], ["Si", 0.8333, 0.0, 0.1641], ["Si", 0.6667, 0.1667, 0.1641], ["Si", 0.8333, 0.5, 0.1641], ["Si", 0.0, 0.8333, 0.1641], ["Si", 0.0, 0.3333, 0.1641], ["C", 1.0, 0.5, 0.1776], ["C", 0.1667, 0.8333, 0.1776], ["C", 0.0, 0.0, 0.1776], ["C", 0.1667, 0.3333, 0.1776], ["C", 0.3333, 0.6667, 0.1776], ["C", 0.3333, 0.1667, 0.1776], ["C", 0.5, 0.5, 0.1776], ["C", 0.6667, 0.8333, 0.1776], ["C", 0.5, 1.0, 0.1776], ["C", 0.6667, 0.3333, 0.1776], ["C", 0.8333, 0.6667, 0.1776], ["C", 0.8333, 0.1667, 0.1776], ["Si", 1.0, 0.5, 0.2188], ["Si", 0.1667, 0.8333, 0.2188], ["Si", 0.0, 0.0, 0.2188], ["Si", 0.1667, 0.3333, 0.2188], ["Si", 0.3333, 0.6667, 0.2188], ["Si", 0.3333, 0.1667, 0.2188], ["Si", 0.5, 0.5, 0.2188], ["Si", 0.6667, 0.8333, 0.2188], ["Si", 0.5, 1.0, 0.2188], ["Si", 0.6667, 0.3333, 0.2188], ["Si", 0.8333, 0.6667, 0.2188], ["Si", 0.8333, 0.1667, 0.2188], ["C", 0.1667, 0.6667, 0.2325], ["C", 0.3333, 0.0, 0.2325], ["C", 0.1667, 0.1667, 0.2325], ["C", 0.3333, 0.5, 0.2325], ["C", 0.5, 0.8333, 0.2325], ["C", 0.5, 0.3333, 0.2325], ["C", 0.6667, 0.6667, 0.2325], ["C", 0.8333, 0.0, 0.2325], ["C", 0.6667, 0.1667, 0.2325], ["C", 0.8333, 0.5, 0.2325], ["C", 0.0, 0.8333, 0.2325], ["C", 0.0, 0.3333, 0.2325], ["H", 0.1667, 0.6667, 0.2557], ["H", 0.3333, 0.0, 0.2557], ["H", 0.1667, 0.1667, 0.2557], ["H", 0.3333, 0.5, 0.2557], ["H", 0.5, 0.8333, 0.2557], ["H", 0.5, 0.3333, 0.2557], ["H", 0.6667, 0.6667, 0.2557], ["H", 0.8333, 0.0, 0.2557], ["H", 0.6667, 0.1667, 0.2557], ["H", 0.8333, 0.5, 0.2557], ["H", 0.0, 0.8333, 0.2557], ["H", 0.0, 0.3333, 0.2557], ["O", 0.4214, 0.6018, 0.8496], ["O", 0.0856, 0.9861, 0.9102], ["La", 0.7611, 0.883, 0.7993], ["Sn", 0.1697, 0.1683, 0.656], ["O", 0.4215, 0.2092, 0.7454], ["La", 0.779, 0.5691, 0.8353], ["O", 0.1797, 0.3304, 0.9635], ["Sn", 0.3346, 0.501, 0.9352], ["O", 0.1854, 0.4703, 0.8094], ["O", 0.6595, 0.0618, 0.8002], ["O", 0.0837, 0.2592, 0.7555], ["Sn", 0.781, 0.2144, 0.8313], ["O", 0.7235, 0.0208, 0.7125], ["O", 0.6578, 0.3306, 0.6322], ["O", 0.7413, 0.8385, 0.7524], ["O", 0.8293, 0.1584, 0.9642], ["O", 0.0176, 0.9992, 0.6304], ["O", 0.6316, 0.5253, 0.6844], ["O", 0.8507, 0.4061, 0.8093], ["Sn", 0.172, 0.4337, 0.7304], ["O", 0.0591, 0.5304, 0.7429], ["O", 0.8372, 0.6701, 0.9661], ["O", 0.3053, 0.3181, 0.9135], ["O", 0.3756, 0.5515, 0.7432], ["O", 0.3909, 0.0952, 0.9037], ["La", 0.2775, 0.7408, 0.6655], ["O", 0.596, 0.1807, 0.8501], ["La", 0.4055, 0.2664, 0.8699], ["La", 0.9237, 0.0034, 0.7205], ["Sn", 0.1457, 0.6603, 0.9397], ["O", 0.9892, 0.0099, 0.9645], ["O", 0.5452, 0.2235, 0.6871], ["O", 0.0213, 0.5013, 0.6322], ["La", 0.5218, 0.8362, 0.732], ["O", 0.1475, 0.9657, 0.8589], ["O", 0.191, 0.2527, 0.847], ["O", 0.4893, 0.648, 0.9096], ["Sn", 0.6418, 0.6982, 0.6619], ["Sn", 0.1485, 0.8468, 0.8264], ["O", 0.6226, 0.5298, 0.8728], ["O", 0.0054, 0.7202, 0.7961], ["O", 0.1653, 0.9992, 0.6762], ["Sn", 0.6183, 0.7218, 0.8727], ["O", 0.8414, 0.8228, 0.6816], ["La", 0.701, 0.5776, 0.9288], ["La", 0.8669, 0.3203, 0.9206], ["O", 0.0955, 0.0469, 0.7913], ["O", 0.7795, 0.8384, 0.9045], ["Sn", 0.343, 0.0905, 0.7049], ["O", 0.4812, 0.9801, 0.6319], ["La", 0.4941, 0.9634, 0.8823], ["Sn", 0.1501, 0.1512, 0.9379], ["Sn", 0.9462, 0.5323, 0.7753], ["O", 0.8492, 0.3177, 0.6838], ["Sn", 0.1359, 0.2524, 0.8021], ["Sn", 0.5152, 0.3485, 0.658], ["La", 0.6524, 0.081, 0.6693], ["O", 0.3131, 0.806, 0.8354], ["Sn", 0.4494, 0.9281, 0.8028], ["O", 0.5145, 0.5097, 0.6322], ["La", 0.8429, 0.5066, 0.7003], ["O", 0.313, 0.6482, 0.9629], ["O", 0.4966, 0.0162, 0.9633], ["O", 0.9759, 0.1519, 0.9163], ["O", 0.3556, 0.3603, 0.7928], ["O", 0.1577, 0.499, 0.915], ["O", 0.0323, 0.6789, 0.8558], ["O", 0.6173, 0.5956, 0.8005], ["O", 0.6503, 0.9104, 0.8552], ["O", 0.9967, 0.4926, 0.9641], ["O", 0.035, 0.6942, 0.6822], ["La", 0.5357, 0.4598, 0.7519], ["O", 0.6629, 0.3357, 0.9655], ["O", 0.9199, 0.3142, 0.8656], ["O", 0.6842, 0.0664, 0.9141], ["O", 0.9661, 0.6358, 0.9151], ["O", 0.8483, 0.1817, 0.6316], ["O", 0.9234, 0.1448, 0.8183], ["O", 0.1691, 0.8244, 0.964], ["O", 0.0252, 0.1852, 0.6809], ["O", 0.3556, 0.9128, 0.7646], ["O", 0.2534, 0.785, 0.9033], ["O", 0.1613, 0.9931, 0.7317], ["O", 0.161, 0.4859, 0.6895], ["Sn", 0.5076, 0.1789, 0.9398], ["Sn", 0.009, 0.344, 0.6583], ["O", 0.1606, 0.3242, 0.631], ["O", 0.6743, 0.8417, 0.6312], ["O", 0.6467, 0.3347, 0.9116], ["O", 0.5128, 0.7445, 0.685], ["O", 0.3266, 0.164, 0.9631], ["Sn", 0.9991, 0.8218, 0.6562], ["La", 0.1638, 0.5261, 0.8606], ["La", 0.9689, 0.0546, 0.8681], ["O", 0.3347, 0.2791, 0.6849], ["O", 0.4026, 0.9391, 0.7003], ["O", 0.4909, 0.502, 0.9631], ["O", 0.8227, 0.7983, 0.845], ["O", 0.8284, 0.6783, 0.6315], ["Sn", 0.4106, 0.5643, 0.8067], ["O", 0.7805, 0.5074, 0.7523], ["O", 0.6693, 0.83, 0.964], ["O", 0.3415, 0.6542, 0.6292], ["Sn", 0.0909, 0.8203, 0.8926], ["Sn", 0.7927, 0.9845, 0.9366], ["Sn", 0.2638, 0.0469, 0.769], ["O", 0.3285, 0.0354, 0.8108], ["O", 0.3418, 0.1937, 0.6305], ["O", 0.4903, 0.7671, 0.7912], ["O", 0.1549, 0.8236, 0.6299]]}, "definitions": "The barrier for holes is the channel's valence edge less the insulator's, and that for electrons is the insulator's conduction edge less the channel's. By our own rule, the glass's valence edge passes over one filled level for every 20 anions, which in oxides usually puts it 0.2 to 0.7 eV under the highest, and with nitrogen can put it further. Its conduction edge passes over up to as many empty levels that are spread over fewer than ten atoms.", "run_times": ["r²SCAN and HSE06 on the channel's crystal (8 atoms): 8 s on 16 vCPUs (Intel Xeon).", "melt, quench and vibrations of the glass with PET-MAD, 6 runs (98 atoms): 1,470 to 5,160 s each on 4 vCPUs (AMD EPYC).", "r²SCAN relaxation of the glass in the DFT code, 6 runs (98 atoms): 181 to 805 s each on 16 vCPUs (AMD EPYC, Intel Xeon).", "levels of the glass in the DFT code, once with HSE06 and twice with dielectric-dependent PBE0, 6 runs (98 atoms): 335 to 535 s each on 16 vCPUs (AMD EPYC, Intel Xeon).", "melt and quench of the insulator on the channel with PET-MAD, 10 runs (278 atoms): 742 to 1,832 s each on 16 vCPUs (AMD EPYC, Intel Xeon).", "r²SCAN relaxation of the stack in the DFT code, 10 runs (374 atoms): 256 to 537 s each on 16 vCPUs (Intel Xeon)."]}